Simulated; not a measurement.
{"formula": "BaSn(OH)6", "space_group": "P2_1/c", "property": "spin–orbit splittings at the band edges", "method": {"name": "r²SCAN with spin–orbit coupling", "program": "dft", "known_error": "In our tests on 11 semiconductors with no atom heavier than tellurium, r²SCAN's split-off energies were typically 5% under the measured ones (in Carrier and Wei, arXiv:cond-mat/0403409), while its gaps are usually too narrow, and its spin splittings have had only one test against measurement (Sakano et al., arXiv:1205.3005)."}, "notes": ["The bands, and so the gap, were made self-consistent with spin–orbit coupling, with no atom moved.", "The crystal has an inversion, which with time reversal keeps every level twofold, so no band's spins are split.", "Coordinates of k are in the reciprocal axes of the conventional cell.", "The remaining notes are on the crystal's structure and ground state.", "The gap in r²SCAN is typically 20 to 30% too narrow, by our tests."], "values": {"r²SCAN_gap_without_the_coupling_eV": 4.51, "r²SCAN_gap_with_the_coupling_eV": 4.5, "valence_top_at": "near k = (0.29, 0.5, −0.46)", "conduction_bottom_at": "Γ", "valence_spin_splitting_meV": 0, "valence_spin_splitting_coefficient_α_eV_Å": 0, "conduction_spin_splitting_meV": 0, "conduction_spin_splitting_coefficient_α_eV_Å": 0}, "structure": {"cell": {"a": 9.355, "b": 6.379, "c": 11.018, "beta": 118.21}, "sites": [["Ba", "4e", 0.1793, 0.0036, 0.7173], ["Sn", "2a", 0, 0, 0], ["Sn", "2d", 0.5, 0, 0.5], ["O", "4e", 0.0432, 0.5966, 0.693], ["O", "4e", 0.0902, 0.7124, 0.9807], ["O", "4e", 0.2213, 0.1486, 0.0817], ["O", "4e", 0.2872, 0.1583, 0.3944], ["O", "4e", 0.3729, 0.7167, 0.4549], ["O", "4e", 0.4941, 0.0213, 0.6885], ["H", "4e", 0.1308, 0.5121, 0.7635], ["H", "4e", 0.185, 0.729, 0.9662], ["H", "4e", 0.261, 0.2213, 0.4632], ["H", "4e", 0.3088, 0.0714, 0.1568], ["H", "4e", 0.4243, 0.6219, 0.5318], ["H", "4e", 0.4912, 0.1695, 0.7055]], "relaxed_in": "r²SCAN", "starting_structure": "a measured one from the Crystallography Open Database"}, "ground_state": {"method": "r²SCAN", "program": "dft", "energy_above_hull_meV_per_atom": 0, "magnetic_order": "none"}, "notes_on_the_results": {"notes": ["Without the coupling, neither edge is a threefold level that lies clear of the other bands, so no split-off energy is given."]}, "run_times": {"this_property": ["r²SCAN+SOC single point with band energies (56 atoms, 18 k-points, with a search for the band edges): 37 min on 16 vCPUs (AMD EPYC)."]}}